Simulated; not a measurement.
{"formula": "AgSnO(AsO4)", "space_group": "C2/c", "property": "elastic stiffness", "method": {"name": "r²SCAN, from the stresses under strains of about 1% with the atoms relaxed, at 0 K", "program": "dft", "known_error": "In our tests of r²SCAN on semiconductors and insulators without moments, the bulk modulus was typically 6% from the measured one (167 crystals), and the shear modulus 4%, mostly too high (57)."}, "notes": ["The constants are the independent ones, in Voigt's notation, with x along a and y in the plane of a and b.", "The first three moduli are a polycrystal's, as Hill's means of Reuss's and Voigt's bounds, and they give the sound speeds and the Debye temperature. The hydrostatic bulk modulus is a single crystal's, in the limit of zero pressure. The minimum conductivity is Cahill's estimate of what vibrations alone would carry in the same solid fully disordered, at high temperature, and isn't the crystal's.", "An elastically stable crystal can still have unstable vibrations.", "The values leave out spin–orbit coupling.", "The remaining notes are on the crystal's structure and ground state.", "r²SCAN puts Cu's and Ag's filled d levels too high, so such a compound's gap is typically 0.8 to 1.5 eV too narrow, and can close."], "caution": "Some of these results are doubtful; see the notes after them.", "structure": {"cell": {"a": 6.998, "b": 9.05, "c": 7.32, "beta": 114.95}, "sites": [["Ag", "4e", 0, 0.3321, 0.25], ["Sn", "4a", 0, 0, 0], ["As", "4e", 0, 0.6819, 0.25], ["O", "4e", 0, 0.0788, 0.25], ["O", "8f", 0.1032, 0.2114, 0.6235], ["O", "8f", 0.1838, 0.4315, 0.9159]], "relaxed_in": "r²SCAN", "starting_structure": "a calculated one from the Alexandria database"}, "values": {"bulk_modulus_GPa": 101, "shear_modulus_GPa": 37.3, "young_modulus_GPa": 99.6, "poisson_ratio": 0.34, "elastically_stable": true, "elastic_constants_GPa": {"C11": 117, "C12": 76.4, "C13": 58.7, "C22": 228, "C23": 84.1, "C33": 182, "C44": 17.2, "C55": 68.1, "C66": 35.4, "C15": 23.5, "C25": 5.2, "C35": -22.3, "C46": 9.6}, "density_g_per_cm3": 6.03, "hydrostatic_bulk_modulus_GPa": 94.9, "bulk_modulus_bounds_GPa": [94.9, 107], "shear_modulus_bounds_GPa": [29.8, 44.7], "universal_anisotropy_index": 2.6, "bulk_over_shear_modulus": 2.71, "young_moduli_along_x_y_z_GPa": [74.5, 164, 125], "linear_compressibilities_along_x_y_z_per_TPa": [6.77, 1.21, 2.55], "longitudinal_sound_speed_km_per_s": 5.0, "transverse_sound_speed_km_per_s": 2.49, "mean_sound_speed_km_per_s": 2.79, "debye_temperature_K": 352, "minimum_lattice_thermal_conductivity_W_per_m_K": 1.0}, "ground_state": {"method": "r²SCAN", "program": "dft", "energy_above_hull_meV_per_atom": 2, "magnetic_order": "none"}, "notes_on_the_results": {"notes": ["The crystal is so anisotropic that its polycrystal's shear modulus, and what follows from that, is only a rough guide."]}, "run_times": {"this_property": ["r²SCAN relaxation in a fixed cell for the elastic constants, 9 runs (16 atoms, 100 k-points): from 11 s (5 steps) to 29 s (7 steps) on 16 vCPUs (AMD EPYC), summing to 3.0 min."]}}